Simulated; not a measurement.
{"formula": "Mg2Ni3Sb", "space_group": "R-3m", "property": "relaxed structure and formation energy", "method": {"name": "r²SCAN", "program": "dft", "known_error": "On alloys and other crystals with few anions or none in our tests, it missed measured formation enthalpies by 0.05 eV per atom and volumes by 1.5% on average. Its competing phases and elements may have used any of our builds. Put on one zero, their energies agreed within 0.13 meV per atom in nine of ten, but about one magnetic run in fifty ended in another state."}, "notes": ["A learned potential took the relaxation's first steps, and DFT finished it. No distortion of lower symmetry was looked for, except any that an order of spins or orbitals brings, so the crystal may be unstable against one.", "The values with spin–orbit coupling rest on a further run, with no atom moved. All the others leave it out.", "The hull is built from a list of measured and predicted phases of these elements, in the same method. Most of those were relaxed by a learned potential and then loosely by DFT, which in a few left the potential's cell as it was.", "In our tests the cohesive energies of 22 transition metals missed by 0.4 eV per atom on average, and a compound carries its elements' errors in proportion.", "The states at the Fermi level are averaged over about 0.1 eV.", "The formation energy is relative to hcp Mg, ferromagnetic fcc Ni and rhombohedral Sb.", "Our list of phases has no other structure of this formula, so none was compared."], "values": {"formation_energy_eV_per_atom": -0.229, "energy_above_hull_meV_per_atom": 74, "cohesive_energy_eV_per_atom": 3.55, "band_gap_eV": 0.0, "states_at_fermi_level_per_eV_per_atom": 0.54, "unenhanced_sommerfeld_coefficient_mJ_per_K2_per_mol_of_atoms": 1.27, "density_g_per_cm3": 6.42, "volume_Å3_per_atom": 14.93, "magnetic_order": "none", "formation_energy_with_spin_orbit_eV_per_atom": -0.227, "band_gap_with_spin_orbit_eV": 0.0, "states_at_fermi_level_with_spin_orbit_per_eV_per_atom": 0.54, "dimensions_of_bonding": 3, "is_polar": false, "nearest_neighbours_Å": {"Ni–Sb": 2.47, "Mg–Mg": 2.89}, "neighbours": {"Mg": "4 Mg (1 at 2.89 and 3 at 3.14 Å), 9 Ni (3 at 2.92 and 6 at 2.93 Å) and 3 Sb at 3.00 Å", "Ni": "2 Sb at 2.47 Å, 4 Ni at 2.55 Å and 6 Mg (2 at 2.92 and 4 at 2.93 Å)", "Sb": "6 Ni at 2.47 Å and 6 Mg at 3.00 Å [icosahedron]"}, "lowest_mixture_of_other_formulas": [{"formula": "MgNi2", "space_group": "P6_3/mmc", "share_of_atoms": 0.5, "formation_energy_eV_per_atom": -0.167, "structure_is_from": "the Materials Project"}, {"formula": "MgNiSb", "space_group": "F-43m", "share_of_atoms": 0.5, "formation_energy_eV_per_atom": -0.439, "structure_is_from": "the Materials Project"}], "energy_above_that_mixture_meV_per_atom": 74}, "structure": {"cell": {"a": 5.107, "c": 11.898}, "sites": [["Mg", "6c", 0, 0, 0.3785], ["Ni", "9d", 0.5, 0, 0.5], ["Sb", "3a", 0, 0, 0]], "relaxed_in": "r²SCAN", "before_relaxation": {"source": "a calculated one from the Alexandria database", "space_group": "R-3m", "cell": {"a": 5.169, "c": 11.971}, "sites": [["Mg", "6c", 0, 0, 0.3779], ["Ni", "9d", 0.5, 0, 0.5], ["Sb", "3a", 0, 0, 0]]}}, "notes_on_the_results": {"notes": ["The relaxed crystal is itself among the listed phases, one built by analogy with a form of Mg₂Ni₃P.", "No lower state came from starting with parallel or opposed spins."]}, "run_times": {"relaxation_and_ground_state": ["The learned potential PET-OMat, first guess at the structure, which DFT may not use (6 atoms): 10 s on 4 vCPUs (AMD EPYC).", "r²SCAN single point, 11 runs: from 5 s (6 atoms, 7×7×7 k-mesh, light settings) to 22 s (12 atoms, 242 k-points, spin-polarised, light settings) on 4 vCPUs (AMD EPYC), summing to 2.0 min.", "r²SCAN single point, 3 runs (12 atoms, spin-polarised, light settings): from 13 s (242 k-points) to 17 s (256 k-points) on 16 vCPUs (AMD EPYC), summing to 44 s.", "r²SCAN relaxation (6 atoms, 484 k-points, 6 steps): 15 s on 4 vCPUs (AMD EPYC).", "r²SCAN single point with band energies (6 atoms, 8×8×8 k-mesh, bands at 247 k-points): 15 s on 4 vCPUs (AMD EPYC).", "r²SCAN single point with density of states (6 atoms, 6×6×6 k-mesh, 12×12×12 k-mesh for the density of states): 15 s on 4 vCPUs (AMD EPYC).", "r²SCAN+SOC single point with density of states (6 atoms, 6×6×6 k-mesh, 12×12×12 k-mesh for the density of states): 17 s on 16 vCPUs (AMD EPYC).", "Together these used 28 vCPU-minutes."]}}